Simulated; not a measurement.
{"formula": "YIrO5", "space_group": "C2/c", "property": "Bader charges", "method": {"name": "r²SCAN, with Bader's analysis of the density", "program": "our DFT code", "known_error": "In our tests on over 100 crystals, our DFT code's and VASP's mean charges of an element differed by 0.01 e in the median, and by about 0.3 e at most, in perchlorates, where our DFT code's match a calculation with all the electrons."}, "notes": ["Sites are numbered by element in the order of the structure's list, and are given only where an element's atoms differ by 0.05 e or more.", "A Bader charge is not an oxidation state: in a salt it's usually smaller, and in an alloy it also counts how the atoms share the space.", "Our own script averages the atoms' charges, and gives any maximum of the density on a bond between two like atoms of a non-metal or metalloid to those atoms.", "Electrons between the atoms, as in an electride, count as an atom's unless the density has a maximum there.", "The values leave out spin–orbit coupling."], "values": {"mean_charges_e": {"Y": 2.3, "Ir": 2.51, "O": -0.96}, "charges_of_unlike_sites_e": {"O1": -0.98, "O2": -1.09, "O3": -0.82}, "mean_basin_volumes_Å3": {"Y": 12.4, "Ir": 10.4, "O": 14.8}}, "structure": {"cell": {"a": 8.935, "b": 6.467, "c": 7.369, "beta": 114.21}, "sites": [["Y", "4e", 0, 0.4595, 0.25], ["Ir", "4a", 0, 0, 0], ["O", "4e", 0, 0.1008, 0.25], ["O", "8f", 0.0141, 0.2964, 0.9686], ["O", "8f", 0.2168, 0.0178, 0.6125]], "relaxed_in": "r²SCAN", "starting_structure": "a calculated one from the Alexandria database"}, "ground_state": {"method": "r²SCAN", "program": "our DFT code", "energy_above_hull_meV_per_atom": 135, "magnetic_order": "none"}, "notes_on_the_results": {"notes": ["The remaining notes are on the crystal's structure and ground state.", "Spin–orbit coupling takes the ground state's density of states at the Fermi level from 0.43 to 0.32 per eV per atom."]}, "run_times": {"this_property": ["Our DFT code, r²SCAN single point with Bader charges (14 atoms, 432 k-points): 10 s on 16 vCPUs (AMD EPYC)."]}}